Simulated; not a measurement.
{"formula": "H2SeO4", "space_group": "P2_12_12_1", "property": "lattice thermal conductivity", "of": {"temperature_K": 600}, "method": {"name": "the phonons' Boltzmann equation with three-phonon, four-phonon and isotope scattering, and wave-like tunnelling between branches, on forces from r²SCAN+rVV10", "program": "The DFT code, phono3py 4.13 and FourPhonon 1.3, with our own scripts for the force constants", "known_error": "In our tests near 300 K, some in PBEsol, crystals that were too anharmonic for this method or had imaginary modes came out at 0.3 to 4 times the measured value."}, "notes": ["An element's sites are numbered in the order in which the structure lists them.", "Wavevectors q are in the reciprocal axes of the conventional cell.", "The remaining notes are on the crystal's structure and ground state.", "In a crystal of molecules, the gap in r²SCAN+rVV10 was typically 35 to 45% narrower than by G₀W₀ in our tests."], "caution": "Some of these results are doubtful; see the notes after them.", "values": {"conductivity_W_per_m_K": null}, "structure": {"cell": {"a": 4.568, "b": 8.078, "c": 8.208}, "sites": [["H", "4a", 0.1996, 0.2264, 0.2033], ["H", "4a", 0.2458, 0.5432, 0.0004], ["Se", "4a", 0.1896, 0.9597, 0.1193], ["O", "4a", 0.0344, 0.8748, 0.2746], ["O", "4a", 0.0476, 0.1428, 0.5349], ["O", "4a", 0.0664, 0.5209, 0.5191], ["O", "4a", 0.15, 0.8576, 0.6692]], "relaxed_in": "r²SCAN+rVV10", "starting_structure": "a measured one from the Crystallography Open Database"}, "ground_state": {"method": "r²SCAN+rVV10", "program": "dft", "energy_above_hull_meV_per_atom": 19, "magnetic_order": "none"}, "notes_on_the_results": {"notes": ["The conductivity isn't settled, since the calculation gives its phonons a mean width of 25.2% of their frequencies, counting none as over 100%, which is too wide for the method, whose limit is 8%. That width may be the method's error, since the crystal has stiff bonds, with phonons up to 3098 cm⁻¹, and where such bonds swing, as in a molecular ion, this method can overstate four-phonon scattering. Without four-phonon scattering, whose calculated rates are unsure once they are so high, the mean width would be 4.4%. The fitted force constants give no imaginary phonon.", "Much of the heat would pass by tunnelling between modes, which this method overestimates in a crystal of weakly bound layers, chains or molecules. The solution itself came to 1.40 W/(m K), as a mean over directions. That and the figures below may be far off, and count as no values. In our tests, crystals that were too anharmonic mostly came out at 0.4 to 0.9 times their measured conductivities, but CuI at 4 times. The force constants were fitted to the forces in 70 randomly displaced supercells, with Born charges found by perturbation theory with r²SCAN.", "By direction, the solution came to 1.86 W/(m K) along a, 1.52 along b and 0.83 along c. The lowest isn't settled, since much of it is tunnelling between modes, which this method overestimates across weakly bound layers or chains. The middle principal value, 1.52, may be too high, since 84% of it is tunnelling between modes, which this method overestimates across weakly bound chains or molecules.", "The heat capacity is 2.95 MJ/(m³ K). In displacements as large as classical thermal motion's, the cubic forces are 24% of the harmonic ones. The strongest bonds set that figure, which says little of a loosely held atom. Over all the modes, most of which carry little heat, the phonons' widths are on average 25.2% of their frequencies, and would be 4.4% without four-phonon scattering. Four-phonon collisions make 45% of the scattering of those that carry the heat.", "Half of the heat is carried by phonons below 38 cm⁻¹, and nine tenths below 315, in a spectrum that reaches 3098 and whose widest gap runs from 1261 to 2818. Half is carried by free paths of over 3.1 nm, in modes that hold 0.58% of the heat capacity. Half is carried by phonons that are faster than 1.9 km/s, and half by those that live longer than 1.5 ps. These medians follow whichever modes still carry the heat, so more scattering can raise them.", "By frequency, in steps of 50 cm⁻¹ from zero, the shares of the heat are 66, 15, 4, 2, 0, 1, 4 and 3%, with 4% above 400. By branch, counted from the lowest at each wavevector, the first 6 carry 23, 24, 22, 2, 5 and 2%, and the other 78 together 23%.", "These are the 8 modes with the largest shares of the heat on this mesh of 225 wavevectors, each with its number of equivalent wavevectors, its frequency, speed and lifetime, and their joint share: branch 3 at q = (0, 1/5, 0), ×2, 31 cm⁻¹, 3.6 km/s, 3.8 ps, 4.2%; branch 3 at q = (1/9, 0, 0), ×2, 36 cm⁻¹, 4.1 km/s, 2.5 ps, 3.5%; branch 2 at q = (1/9, 1/5, 0), ×4, 30 cm⁻¹, 2.5 km/s, 3.2 ps, 3.1%; branch 2 at q = (1/9, 1/5, 1/5), ×8, 34 cm⁻¹, 2.3 km/s, 2.1 ps, 2.9%; branch 3 at q = (0, 0, 1/5), ×2, 23 cm⁻¹, 2.8 km/s, 4.2 ps, 2.8%; branch 1 at q = (0, 0, 1/5), ×2, 16 cm⁻¹, 2.2 km/s, 6.3 ps, 2.7%; branch 3 at q = (1/9, 0, 1/5), ×4, 42 cm⁻¹, 3.6 km/s, 1.4 ps, 2.7%; branch 2 at q = (0, 0, 1/5), ×2, 19 cm⁻¹, 2.0 km/s, 7.5 ps, 2.6%. The modes nearest Γ also stand for the longer waves that the mesh misses, so their shares, and those of the lowest frequencies, depend on the mesh. The four-phonon rates are sampled at random, so the lifetime and share of a mode that is scattered mostly that way can be far off.", "It would be 24% higher without four-phonon scattering, the same with one isotope of each element, and the same by relaxation times, which treat every collision as resisting the flow. Tunnelling between modes gives 81% of it, or 1.1 W/(m K), which is left out of the shares of the heat above. Our own correction for the longest sound waves, which phono3py's mesh samples poorly, gives 3% of the conductivity. In grains of 100 nm, whose walls scatter every phonon, it is 1.39 W/(m K), or 99% as much. That includes 1.1 W/(m K) of tunnelling, which was calculated again with the walls' scattering added to the modes' widths. Of the heat in those grains, tunnelling aside, half is carried below 38 cm⁻¹ and nine tenths below 317, and the lowest three branches carry 67%. Tunnelling isn't calculated again for the mean values without four-phonon scattering and with one isotope of each element, but is held at 1.1 W/(m K).", "By the fitted force constants, the lowest optical mode at Γ is 53 cm⁻¹, moving the atoms mostly along c, with 51% of its kinetic energy on O (21% on O4 and 17% on O3) and 48% on Se; and the lowest mode of the waves that double the cell, at q = (0, 1/2, 0), is 35 cm⁻¹, moving the atoms mostly along c, with 53% of its kinetic energy on Se and 46% on O (14% on O3 and 14% on O4). Under 40 cm⁻¹ the fit can be off by tens of cm⁻¹, and can hide a weak instability. A mode can be low because its atoms are heavy, so these shares needn't show which atom is held most loosely.", "At 600 K its phonons are strongly damped. Heat then also shifts their frequencies, which is left out, and can change the value by a third or more. The widths and the four-phonon share may be too high, and the conductivity too low, since the crystal has stiff bonds, with phonons up to 3098 cm⁻¹, and where such bonds swing, as in a molecular ion, this method can overstate four-phonon scattering. Hydrogen's zero-point motion is large, and its effect on the force constants is left out. In our test, r²SCAN gave LiH 1.5 times its measured conductivity, and NaH 3 times a pressed pellet's.", "A separate calculation of its harmonic spectrum, by frozen waves, found no imaginary mode at its own wavevectors.", "The remaining notes are on the crystal's structure and ground state.", "Its volume ends 6% smaller than in the measured structure from which it began. The calculation leaves out thermal and zero-point expansion."]}, "run_times": {"this_property": ["Drawing of randomly displaced supercells: 3 s on 4 vCPUs (AMD EPYC).", "r²SCAN+rVV10 single point, 74 runs: from 4 s (84 atoms, 4 k-points) to 33 s (140 atoms, 2×2×2 k-mesh) on 16 vCPUs, summing to 13 min.", "r²SCAN DFPT permittivity and Born charges with their ground state (28 atoms, 45 k-points, further k-points of its own for the field's response): 10 s on 16 vCPUs (AMD EPYC).", "phono3py and FourPhonon, phonon Boltzmann transport with three-phonon scattering and randomly sampled four-phonon processes, after a fit of force constants to given forces (28 atoms, 225 three-phonon q-points): 7.2 min on 16 vCPUs (AMD EPYC).", "Together these used 5.5 vCPU-hours."]}}